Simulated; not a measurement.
{"formula": "Ba3FeSb2O9", "space_group": "C2/m", "property": "altermagnetism and spin splitting", "method": {"name": "r²SCAN+U (U = 2.5 eV on Fe)", "program": "dft", "known_error": "Its classing of a given order agreed with a second analysis for all 137 antiferromagnets in our tests, so it is as sure as the calculated order and structure."}, "notes": ["In the calculated order, spins are opposed in all of the Fe–Fe pairs at 5.78 Å and in none at 5.83 Å. The real crystal's pattern can be another.", "The values leave out spin–orbit coupling.", "The remaining notes are on the crystal's structure and ground state.", "r²SCAN+U can choose the wrong magnetic order, or give one to a crystal that really has none.", "With a U, an order of the d orbitals can distort a crystal far more than it really does."], "caution": "The crystal's structure or ground state is in some doubt; see the notes after the results.", "values": {"is_altermagnet": false, "largest_spin_moment_within_a_sphere_μB": 3.45}, "structure": {"cell": {"a": 9.984, "b": 5.827, "c": 7.146, "beta": 91.21}, "sites": [["Ba", "2a", 0, 0, 0], ["Ba", "4i", 0.3345, 0, 0.3441], ["Fe", "2c", 0, 0, 0.5], ["Sb", "4i", 0.3315, 0, 0.8292], ["O", "2b", 0, 0.5, 0], ["O", "4e", 0.25, 0.25, 0], ["O", "4i", 0.1654, 0, 0.6781], ["O", "8j", 0.09, 0.2586, 0.3211]], "relaxed_in": "r²SCAN+U (U = 2.5 eV on Fe)", "starting_structure": "a calculated one from the Alexandria database"}, "ground_state": {"method": "r²SCAN+U", "program": "dft", "energy_above_hull_meV_per_atom": 13, "magnetic_order": "antiferromagnetic"}, "notes_on_the_results": {"notes": ["It isn't an altermagnet, since a translation takes one spin's atoms to the other's, which makes the two spins' bands the same at every k-point. None of the orders that were searched is one.", "The remaining notes are on the crystal's structure and ground state.", "The crystal's relaxation began in space group P-3m1 with 15 atoms in the primitive cell, and didn't keep that symmetry.", "The ground state's Fermi level lies about 0.5 eV above a gap of about 0.9 eV, with 2 electrons between them for every 30 atoms.", "The crystal comes out as a metal with its U, which suits insulators: a U favours moments, and an order of charges or orbitals that would open a gap can be missed."]}}